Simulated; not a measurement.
{"formula": "SrMnS2", "space_group": "Cmcm", "property": "effective masses", "method": {"name": "r²SCAN without spin–orbit coupling or phonons, as the bare bands' conductivity masses, averaged over each edge's carriers at 300 K", "program": "The DFT code and BoltzTraP2 26.3.1", "known_error": "We have no test on magnets, whose masses depend strongly on the functional."}, "notes": ["A carrier's mass is the harmonic mean over directions.", "The distance to the next band is the least at one k-point, among the states within 0.1 eV of the edge.", "The masses are averaged over magnetic domains.", "The moments are held in their order, which a real crystal may have lost at 300 K. Another order, even of nearly the same energy, can halve or double a heavy mass.", "The remaining notes are on the crystal's structure and ground state.", "r²SCAN can choose the wrong magnetic order, or give one to a crystal that really has none."], "caution": "The crystal's structure or ground state is in some doubt; see the notes after the results.", "structure": {"cell": {"a": 3.976, "b": 13.455, "c": 6.965}, "sites": [["Sr", "4c", 0, 0.3839, 0.25], ["Mn", "4c", 0, 0.1199, 0.25], ["S", "4a", 0, 0, 0], ["S", "4c", 0, 0.7155, 0.25]], "relaxed_in": "r²SCAN", "starting_structure": "a calculated one from the Alexandria database"}, "values": {"electron_mass_mₑ": 0.95, "electron_masses_by_direction_mₑ": {"along a": 0.61, "along b": 1.2, "along c": 1.4}, "electron_density_of_states_mass_mₑ": 0.97, "effective_density_of_conduction_states_at_300_K_per_cm3": 2.4e+19, "distance_to_the_next_conduction_band_of_its_spin_eV": 0.37, "hole_mass_mₑ": 1.8, "hole_masses_by_direction_mₑ": {"along c": 0.78, "along a": 3.8, "along b": 10}, "hole_density_of_states_mass_mₑ": 2.8, "effective_density_of_valence_states_at_300_K_per_cm3": 1.2e+20, "distance_to_the_next_valence_band_of_its_spin_eV": 0.05}, "ground_state": {"method": "r²SCAN", "program": "dft", "energy_above_hull_meV_per_atom": 32, "magnetic_order": "antiferromagnetic"}, "notes_on_the_results": {"notes": ["The magnetic cell is twice as large as the crystal's primitive cell. That folds the bands, so the next band can be the same one, brought from another wavevector.", "The remaining notes are on the crystal's structure and ground state.", "Without a U, the gap in r²SCAN of a compound with moments on an open d shell can be several times too narrow."]}, "run_times": {"this_property": ["r²SCAN single point with band energies, 5 runs (16 atoms, 96 k-points, spin-polarised): from 19 s (bands at 48 k-points) to 58 s (bands at 320 k-points) on 16 vCPUs (AMD EPYC), summing to 3.1 min.", "BoltzTraP2, band interpolation and Boltzmann transport (16 atoms, 14 bands, 508 irreducible k-points): 9 s on 4 vCPUs (AMD EPYC).", "Together these used 50 vCPU-minutes."]}}